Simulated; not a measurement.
{"what": "The least recoil energy that knocks NH₂ off a surface, as in sputtering and in the ion step of plasma atomic layer etching", "surface": "β-Si₃N₄(10-10) with 4.5 NH₂ and 4.5 NH per nm²", "kick": "It's given to the group NH₂, led by its N, along the outward normal. All its atoms get the same velocity, whereas a real collision usually hits one. Of a recoil of the N alone, only 87% would be the motion of the group as a whole, so its threshold could be quite different.", "series": "Other records change the material, its ending, the modifier, its coverage, the kicked atoms or the angle.", "method": "Born–Oppenheimer molecular dynamics in plane-wave PAW DFT, with r²SCAN in VASP, a cutoff of 400 eV and no dipole correction. It has Γ alone, Gaussian smearing of 0.08 eV, whose free energy it follows, and the PAW files H, N and Si.", "search": "The kicked atoms are given one common velocity, and the rest start still, at 0 K. Velocity Verlet moves them on VASP's forces, with no thermostat and a time step that keeps each move under about 0.1 Å. As bonds stretch, the electrons are solved again from spin-polarised starts, and a lower state is taken. A trial near the threshold then goes back to about where that state became the lower. The energy that it still gains is added to the outward motion of the kicked atoms and their ligands. A trial ends once the leading atom has turned back, or has come clear, with whatever it carries, by 2.5 Å more than the covalent radii's sum and at least 4 Å, or by 0.8 Å less once it's over the whole slab and pulled by under 0.2 eV/Å. One that does neither in 1.6 ps or 700 steps, or that nears the slab's next image, counts as not leaving. One that is clear counts as leaving if it has energy to spare. That is its kinetic energy along the normal, less the binding that remains and the numerical drift of the total energy, of which a hot molecule, or one with atoms that weren't kicked, is charged only its rise's share. The binding comes from the slab and the fragment calculated apart, each neutral and as it stands. Kicks are tried until one that takes it off and one that doesn't lie within 6%. That assumes that a stronger kick never does less, which can fail where the atom runs into others or can take them with it. Where that seemed likely, a weaker kick was tried too.", "limits": "This is one site and one direction, and counts only the first flight. What leaves is taken to be neutral, and the electrons stay in their lowest state that was found. Their total spin is free to change, which a real flight may be too quick for, and would then cost more. There are no vibrations, which would spread the threshold, and no spin–orbit coupling, which would lower it for a heavy open-shell atom. It isn't the ion energy at which sputtering begins, since an ion passes on only part of its energy, and that has to be turned outwards.", "check_against_measurements": "Three thresholds in r²SCAN were checked against electron-beam damage. A threshold's largest part is the energy to free an atom, which was checked by 24 elements' cohesive energies, without zero-point or spin–orbit terms. In r²SCAN those are a mean of 0.36 eV (6%) off, and the differences between elements 0.51 eV (25%), of which 94% have the right sign. The three thresholds meet the marks that were set beforehand, and those differences miss theirs, of 20%. Neither check has a surface of this sort, so it's unchecked.", "slab": "H₃₀N₅₄Si₃₆, over 132 Å². The slab was cut from the bulk crystal, with six planes of Si. Its lowest layers are held at the bulk's places, and their cut bonds are capped with H. Its top was annealed with the learned potential PET-MAD-S 1.6, and r²SCAN+rVV10 then chose among several forms. Its lattice is r²SCAN+rVV10's, from our DFT code. Its free atoms were relaxed in r²SCAN in VASP, to a largest force of 0.03 eV/Å.", "threshold_in_r²SCAN": {"eV": 5.22, "between_eV": [5.136, 5.418], "found": "where the spare energy vanishes, by interpolation", "the_N_leaves_just_above_it_as": "NH₂", "ratio_to_the_frozen_removal_energy": 1.12}, "the_kicked_atoms": {"about": "In r²SCAN, before the kick. Bonds are judged by distance, up to 1.25 times the covalent radii's sum, but none is counted between a compound's cations, and only one for an H on a non-metal. Bader's charges scatter by about 0.1 e between like atoms.", "kicked_mass_Da": 16.0, "depth_of_the_N_under_the_highest_atom_Å": 0.52, "bonds_to_the_rest_Å": {"N–Si": [1.73]}, "bonds_within_the_group_Å": {"N–H": [1.02, 1.02]}, "Bader_charges_e": {"the_kicked_N": -1.64, "the_whole_group": -0.76, "mean_of_the_atoms_that_hold_it": {"Si": 3.08}}, "the_slab's_gap_on_these_k_points_eV": 4.38}, "frozen_removal_energy": {"about": "The energy to take the kicked atoms far away with every atom frozen, theirs and the slab's, as single points on the r²SCAN structure. The slab and the free atoms are each neutral, and each the lowest that a few starting spins led to. The other methods start from r²SCAN's electronic states, and only rVV10 has long-range dispersion. Nothing relaxes, so it's more than a desorption energy.", "eV": {"r²SCAN": 4.68, "r²SCAN+rVV10": 4.79, "PBEsol": 5.08, "RPBE": 4.27, "HSE06": 4.74}, "the_methods": "agree that it costs energy", "spread_eV": 0.82, "spread_%_of_r²SCAN's": 17.5, "moments_in_r²SCAN_μB": {"free NH₂": 1, "the slab that is left": 1.0}}, "trials_in_r²SCAN": [{"kick_eV": 5.136, "outcome": "NH₂ comes clear, but would fall back", "after_fs": 124, "steps_calculated": 88, "highest_rise_of_the_group's_centre_Å": 3.21, "kinetic_energy_along_the_normal_eV": 0.11, "binding_that_remains_eV": 0.12, "spare_eV": -0.1, "gained_by_changes_of_spin_state_eV": 0.03, "drift_of_the_total_energy_%_of_the_kick": 1.8}, {"kick_eV": 5.418, "outcome": "NH₂ leaves", "after_fs": 77, "steps_calculated": 57, "highest_rise_of_the_group's_centre_Å": 2.93, "kinetic_energy_along_the_normal_eV": 0.45, "binding_that_remains_eV": 0.13, "spare_eV": 0.23, "gained_by_changes_of_spin_state_eV": 0.03, "drift_of_the_total_energy_%_of_the_kick": 1.5}, {"kick_eV": 6.849, "outcome": "NH₂ leaves", "after_fs": 53, "steps_calculated": 39, "highest_rise_of_the_group's_centre_Å": 3.13, "kinetic_energy_along_the_normal_eV": 1.92, "binding_that_remains_eV": 0.06, "spare_eV": 1.78, "gained_by_changes_of_spin_state_eV": 0.17, "drift_of_the_total_energy_%_of_the_kick": 1.1}], "the_slowest_flight_that_left": {"about": "In r²SCAN, after the kick of 5.418 eV. The rise, the kinetic energy and the pull are along the normal, for the centre of mass of the kicked atoms with any ligands that hung on them, less any that have broken away. Their moment is that within the PAW spheres, which hold only part of it.", "columns": ["fs", "rise_Å", "kinetic_energy_eV", "the_cell's_potential_energy_eV", "pull_back_eV_per_Å", "moment_μB"], "rows": [[7.01, 0.53, 3.86, 1.52, 3.86, 0.0], [15.56, 1.04, 2.15, 2.99, 2.84, 0.0], [27.56, 1.55, 1.1, 4.06, 1.19, 0.43], [42.56, 2.03, 0.73, 4.52, 0.47, 0.55], [60.56, 2.53, 0.54, 4.69, 0.33, 0.56]], "hardest_pull_eV_per_Å": 3.87, "at_a_rise_of_Å": 0.44, "as_NH₂_comes_clear": {"angle_from_the_normal_deg": 11, "kinetic_energy_of_its_sideways_motion_eV": 0.02, "kinetic_energy_of_its_rotation_and_vibration_eV": 0.04, "kinetic_energy_of_the_slab_eV": 0.33, "largest_move_of_an_atom_of_the_slab_Å": 0.5}}, "tests_of_the_method": {"The frozen removal energy in r²SCAN on a shifted 2×2 mesh": {"eV": 4.68, "difference_eV": 0.0, "difference_%": 0.0}}, "structure": {"about": "In Å, with atoms counted from 0.", "cell": [[11.558, 0.0, 0.0], [-1.572, 11.451, 0.0], [0.0, 0.0, 23.1]], "symbols": ["Si", "Si", "Si", "Si", "Si", "Si", "N", "N", "N", "N", "N", "N", "N", "N", "N", "N", "N", "N", "N", "N", "N", "N", "N", "N", "Si", "Si", "Si", "Si", "Si", "Si", "Si", "Si", "Si", "Si", "Si", "Si", "N", "N", "N", "N", "N", "N", "N", "N", "N", "N", "N", "N", "Si", "Si", "Si", "Si", "Si", "Si", "Si", "Si", "Si", "Si", "Si", "Si", "N", "N", "N", "N", "N", "N", "N", "N", "N", "N", "N", "N", "N", "N", "N", "N", "N", "N", "Si", "Si", "Si", "Si", "Si", "Si", "H", "H", "H", "H", "H", "H", "H", "H", "H", "H", "H", "H", "H", "H", "H", "H", "H", "H", "N", "N", "N", "N", "N", "N", "H", "H", "H", "H", "H", "H", "H", "H", "H", "H", "H", "H"], "positions": [[8.683, 2.225, 3.477], [10.872, 0.317, 3.477], [6.495, 4.134, 3.477], [-0.071, 9.859, 3.477], [2.118, 7.951, 3.477], [4.306, 6.042, 3.477], [5.232, 0.477, 3.956], [5.848, 10.02, 3.956], [3.044, 2.386, 3.956], [8.037, 8.111, 3.956], [10.225, 6.203, 3.956], [0.855, 4.294, 3.956], [7.058, 2.571, 3.975], [9.247, 0.663, 3.975], [4.87, 4.48, 3.975], [9.863, 10.205, 3.975], [0.493, 8.297, 3.975], [2.681, 6.388, 3.975], [3.159, 9.145, 4.179], [5.348, 7.237, 4.179], [0.971, 11.054, 4.179], [7.536, 5.328, 4.179], [9.725, 3.42, 4.179], [0.355, 1.511, 4.179], [2.614, 10.729, 4.629], [4.802, 8.82, 4.629], [1.998, 1.186, 4.629], [6.991, 6.912, 4.629], [9.18, 5.004, 4.629], [-0.19, 3.095, 4.629], [6.138, 1.516, 4.997], [6.754, 11.059, 4.997], [3.95, 3.425, 4.997], [8.943, 9.15, 4.997], [-0.427, 7.242, 4.997], [1.761, 5.333, 4.997], [7.251, 0.6, 5.944], [7.867, 10.143, 5.944], [5.063, 2.509, 5.944], [10.056, 8.235, 5.944], [0.686, 6.326, 5.944], [2.874, 4.417, 5.944], [2.74, 10.808, 6.358], [4.929, 8.9, 6.358], [2.124, 1.266, 6.358], [7.117, 6.991, 6.358], [9.306, 5.083, 6.358], [-0.064, 3.174, 6.359], [3.856, 9.885, 7.311], [6.044, 7.977, 7.311], [3.24, 0.342, 7.311], [8.233, 6.068, 7.311], [10.421, 4.159, 7.311], [1.051, 2.251, 7.311], [7.369, 0.724, 7.671], [7.985, 10.267, 7.671], [5.181, 2.633, 7.671], [10.174, 8.358, 7.671], [0.804, 6.45, 7.671], [2.992, 4.541, 7.671], [6.814, 2.299, 8.145], [9.002, 0.39, 8.145], [4.625, 4.207, 8.145], [9.618, 9.933, 8.145], [0.248, 8.024, 8.144], [2.437, 6.116, 8.145], [2.963, 8.842, 8.369], [5.151, 6.934, 8.369], [0.774, 10.751, 8.369], [7.34, 5.026, 8.369], [9.528, 3.117, 8.369], [0.158, 1.209, 8.369], [4.758, 10.96, 8.307], [6.947, 9.051, 8.307], [4.142, 1.417, 8.307], [9.136, 7.143, 8.307], [-0.235, 5.234, 8.307], [1.954, 3.326, 8.307], [1.333, 9.176, 8.847], [3.522, 7.267, 8.847], [-0.855, 11.084, 8.847], [5.71, 5.359, 8.847], [7.899, 3.45, 8.847], [10.087, 1.542, 8.847], [4.838, 0.961, 3.159], [5.454, 10.504, 3.159], [2.649, 2.87, 3.159], [7.642, 8.595, 3.159], [9.831, 6.686, 3.159], [0.461, 4.778, 3.159], [8.768, 2.326, 2.0], [10.956, 0.417, 2.0], [6.58, 4.234, 2.0], [0.014, 9.96, 2.0], [2.203, 8.051, 2.0], [4.391, 6.142, 2.0], [5.144, 10.5, 9.126], [7.333, 8.591, 9.126], [4.529, 0.957, 9.126], [9.522, 6.682, 9.125], [0.152, 4.774, 9.126], [2.341, 2.865, 9.125], [1.282, 8.915, 10.555], [3.471, 7.006, 10.555], [-0.906, 10.824, 10.555], [5.659, 5.098, 10.555], [7.847, 3.189, 10.555], [10.036, 1.281, 10.555], [6.934, 3.431, 10.94], [9.123, 1.521, 10.941], [4.747, 5.341, 10.941], [9.74, 11.065, 10.941], [0.369, 9.158, 10.94], [2.558, 7.246, 10.942], [1.991, 9.428, 11.074], [4.18, 7.519, 11.074], [-0.198, 11.337, 11.074], [6.368, 5.611, 11.073], [8.555, 3.702, 11.074], [10.744, 1.793, 11.074]], "held_atoms": [0, 1, 2, 3, 4, 5, 6, 7, 8, 9, 10, 11, 12, 13, 14, 15, 16, 17, 18, 19, 20, 21, 22, 23, 24, 25, 26, 27, 28, 29, 30, 31, 32, 33, 34, 35, 84, 85, 86, 87, 88, 89, 90, 91, 92, 93, 94, 95], "kicked_atoms": [102, 112, 114], "direction_of_the_kick": [0, 0, 1], "moves_of_over_0.2_Å_by_the_end_of_the_trial_at_5.418_eV": {"H 96": [-0.22, 0.17, 0.12], "H 97": [-0.21, 0.15, 0.1], "H 98": [-0.16, 0.15, 0.11], "H 99": [-0.19, 0.1, 0.12], "H 100": [-0.23, 0.12, 0.12], "N 102": [0.28, -0.08, 2.96], "H 111": [0.12, -0.39, 0.19], "H 112": [0.18, -0.48, 2.61], "H 113": [-0.15, -0.27, 0.07], "H 114": [-0.27, 0.35, 2.82], "H 115": [-0.39, 0.25, 0.2], "H 116": [0.11, -0.25, 0.15]}}, "run_times": ["r²SCAN relaxation in VASP (120 atoms): 245 s on 32 vCPUs (AMD EPYC).", "single point in VASP (r²SCAN), 7 runs (117 to 120 atoms): 67 to 313 s each on 32 vCPUs (AMD EPYC, Intel Xeon).", "single points of a free atom or molecule in VASP, in several spin states (r²SCAN), 4 runs (3 atoms): 24 to 42 s each on 16 vCPUs (AMD EPYC, Intel Xeon).", "a leg of a r²SCAN trajectory in VASP, 6 runs (120 atoms): 166 to 4,562 s each on 32 vCPUs (AMD EPYC, Intel Xeon).", "single points in VASP (r²SCAN, r²SCAN+rVV10, PBEsol, RPBE), 2 runs (117 to 120 atoms): 114 to 154 s each on 32 vCPUs (AMD EPYC, Intel Xeon).", "single points of a free atom or molecule in VASP, in several spin states (r²SCAN, r²SCAN+rVV10, PBEsol, RPBE) (3 atoms): 65 s on 16 vCPUs (AMD EPYC).", "r²SCAN single point in VASP, with Bader's charges by critic2 (120 atoms): 107 s on 32 vCPUs (AMD EPYC).", "single points in VASP (r²SCAN, HSE06), 2 runs (117 to 120 atoms): 236 to 487 s each on 32 vCPUs (Intel Xeon).", "single points of a free atom or molecule in VASP, in several spin states (r²SCAN, HSE06) (3 atoms): 97 s on 16 vCPUs (AMD EPYC)."]}